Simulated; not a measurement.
{"step": "CNH2* → CNH* + H*", "face": "Mo(110)", "about": "Part of a network of reactions for the thermal atomic layer deposition of Mo on itself. The slab was cut from the crystal at rev-vdW-DF2's lattice (a = 3.149 Å), and is 6.7 Å thick, with its lowest 50% of atoms held. In rev-vdW-DF2's tests of this slab with Cl, CO and an adatom, a finer k-mesh than the energies' moved an energy of adsorption by up to 0.03 eV (1.5%), a wider cell (where the site was the same) by 0.02 eV (0.8%), and more held layers by 0.02 eV (0.9%), where the percentages are of those energies' mean size. ", "method": "Plane-wave PAW DFT in our DFT code. rev-vdW-DF2 made the structures and vibrations, from starts that learned potentials proposed, and r²SCAN+rVV10, optB88-vdW and RPBE are single points on those structures. optB88-vdW is close kin to rev-vdW-DF2, so their agreement shows little, and RPBE has no dispersion, so it binds large fragments too weakly. A star marks what is adsorbed. Each fragment is alone in its cell on a clean face, where a film that grows is crowded and rough. Energies are electronic, with no zero-point energy unless they say so. The slab is Mo64, with its lowest 32 atoms held, in a cell of 1.12 nm² by 22.5 Å, with a dipole correction. Its k-mesh is 2×2 shifted for structures and 3×3 for energies, which are extrapolated from a Gaussian smearing of 0.2 eV. Each energy had a search for lower electronic states. rev-vdW-DF2's also tested for a magnet, and the other methods have spin only where it found one. Wavenumbers are with the slab held still, so by the reduced mass the stretch of a bond to one of its atoms is too low, by up to about half where that atom is much the lighter. Reactants and products are each at their lowest found, and apart, from runs that aren't among those timed here. Atoms count as bonded within 1.22 times the sum of their covalent radii plus 0.1 Å, and hollows of different stacking aren't told apart.", "search": "The learned potential PET-MAD began 18 scans and 40 guesses with the bonds half made, and refined the lowest, which it also tried at 24 other places. DFT tried 3 of the lowest paths, and a lower one may exist. Moves between sites and conformers are taken to be faster than the step. One calculator jumped between all these structures, which is the likely cause of any warning on its trajectory's energy.", "known_errors": ["Against 15 barriers of small molecules on Ru, Rh, Ir and NiAl, derived from measurements (three are those of functionals that match molecular beams, one of them RPBE), the mean absolute error was 0.41 eV (46% of the mean size) in rev-vdW-DF2, 0.50 (55%) in r²SCAN+rVV10, 0.35 (39%) in optB88-vdW and 0.16 (18%) in RPBE. On average rev-vdW-DF2 put the 7 from the gas 0.56 eV (77%) too low, the 5 splittings on the surface 0.29 eV (31%) too low and the 3 recombinations 0.28 eV (22%) too high. In rev-vdW-DF2, 29 differences between them of over 0.2 eV (0.87 on average) were 58% off, and 86% had the right sign. So rev-vdW-DF2 missed our pass mark (0.2 eV and 25%, with differences under 50% off and 85% right in sign). RPBE met it. Trends between faces are barely tested. No measured case had a halogen, a precursor or a large ligand, or was on Mo or a silicide.", "A random 162 steps were searched again on PET-MAD alone, about three times as hard and from another seed. In rev-vdW-DF2 its top was over 0.1 eV lower (about 14% of a typical barrier) in 24, and that much higher in 11. Only 10 of the lower ones were converged saddles that lead to the products, and those were at most 0.5 eV lower.", "As a test of the program alone, VASP made r²SCAN+rVV10 single points on the same structures for 1099 steps of smaller fragments without spin. Its barriers differed from our DFT code's by a mean 0.004 eV (0.6% of their mean size), and by at most 0.03."], "outcome": "The top is a saddle that was converged on DFT's forces, with a negative curvature along its mode. DFT relaxations from its two sides gave the structures before and after it. Those could stop at 0.05 eV/Å, so either may be a shelf and no true minimum.", "top_above_the_reactants_eV": {"rev-vdW-DF2": 1.12, "r²SCAN+rVV10": 1.11, "optB88-vdW": 1.17, "RPBE": 1.2, "range": "0.09 eV, 8% of their mean size (0.06 eV without RPBE)"}, "reaction_energy_eV": {"rev-vdW-DF2": -0.66, "r²SCAN+rVV10": -0.77, "optB88-vdW": -0.62, "RPBE": -0.49, "range": "0.28 eV, 44% of their mean size (0.15 eV without RPBE)", "signs": "agree"}, "rates": {"about": "By transition-state theory, at kT/h over the highest in free energy of the top and the two sides, with no tunnelling, diffusion or count of equivalent paths. Where two fragments meet, a constant is per site, and is to be multiplied by both coverages. The adsorbate's atoms vibrate harmonically on a rigid slab, with imaginary modes and those under 50 cm⁻¹ raised to that, which understates the entropy of what is loosely bound.", "°C": [200, 300, 400], "forward": {"rev-vdW-DF2_zero_point_change_to_the_top_eV": -0.21, "rev-vdW-DF2_prefactor_over_the_top_at_300_°C_per_s": "8.9e+12", "log10_rate_constant_per_s": {"rev-vdW-DF2": [3.3, 5.0, 6.3], "r²SCAN+rVV10": [3.3, 5.0, 6.3], "optB88-vdW": [2.7, 4.5, 5.8], "RPBE": [2.3, 4.2, 5.6], "range": [1.0, 0.8, 0.7], "range_without_RPBE": [0.6, 0.5, 0.5]}}, "backward": {"rev-vdW-DF2_zero_point_change_to_the_top_eV": -0.05, "rev-vdW-DF2_prefactor_over_the_top_at_300_°C_per_s": "1.4e+13", "log10_rate_constant_per_s": {"rev-vdW-DF2": [-5.3, -2.0, 0.3], "r²SCAN+rVV10": [-6.6, -3.1, -0.6], "optB88-vdW": [-5.6, -2.2, 0.1], "RPBE": [-4.5, -1.4, 0.8], "range": [2.1, 1.7, 1.4], "range_without_RPBE": [1.3, 1.1, 0.9]}}}, "in_rev-vdW-DF2": {"apart": {"CNH2*": "C to 3 Mo; N to 1 Mo", "CNH*": "C to 3 Mo; N to 3 Mo", "H*": "H to 3 Mo"}, "along_the_path": {"before": {"eV_against_the_top_on_the_structures_mesh": -1.07, "parting_N2–H3_Å": 1.02, "bonded": "C to 3 Mo; N to 1 Mo"}, "top": {"eV_against_the_top_on_the_structures_mesh": 0.0, "parting_N2–H3_Å": 1.29, "bonded": "C to 3 Mo; N to 2 Mo; H to 1 Mo"}, "after": {"eV_against_the_top_on_the_structures_mesh": -1.74, "parting_N2–H3_Å": 2.84, "bonded": "C to 3 Mo; N to 3 Mo; H to 3 Mo"}}, "at_the_top": {"bonds_to_the_slab_Å": {"C1–Mo(s)": [1.99, 2.21, 2.31], "N2–Mo(s)": [2.25, 2.43], "H3–Mo(s)": [1.97]}, "own_bonds_Å": {"C1–N2": 1.37, "N2–H3": 1.29, "N2–H4": 1.03}, "bader_charge_e": -1.02, "bader_charges_e": {"C1": -0.36, "N2": -1.15, "H3": 0.07, "H4": 0.41}, "work_function_eV": {"clean": 4.84, "with_it": 4.4}, "d_band_centre_of_the_bonded_atoms_when_clean_eV": -0.21, "largest_move_of_a_slab_atom_Å": 0.12, "wavenumbers_cm-1": "1178i 223 263 322 384 459 600 715 1068 1219 1491 3320", "structure_Å": "C1 0.00 0.00 1.35; N2 0.09 1.25 1.91; H3 -0.73 2.20 1.59; H4 0.22 1.36 2.93; Mo(s) -0.50 -1.42 0.05; Mo(s) -1.47 1.21 0.06; Mo(s) 1.40 1.14 0.09"}}, "run_times": ["a search for a fragment's poses with the learned potential PET-MAD (68 atoms): 71 s on 16 vCPUs (AMD EPYC).", "a search for a step's saddles with the learned potential PET-MAD (68 atoms): 275 s on 16 vCPUs (AMD EPYC).", "rev-vdW-DF2 search for a saddle and its ends in our DFT code, with the learned potential PET-MAD choosing the steps (68 atoms): 631 s on 16 vCPUs (AMD EPYC).", "rev-vdW-DF2 relaxation of a slab in our DFT code (64 atoms): 29 s on 16 vCPUs (AMD EPYC).", "rev-vdW-DF2 single point on a slab in our DFT code, with a search for lower electronic states, 3 runs (64 to 68 atoms): 19 to 242 s each on 16 vCPUs (AMD EPYC).", "r²SCAN+rVV10 single point on a slab in our DFT code, with a search for lower electronic states, 2 runs (64 to 68 atoms): 108 to 123 s each on 16 vCPUs (AMD EPYC).", "optB88-vdW single point on a slab in our DFT code, with a search for lower electronic states, 2 runs (64 to 68 atoms): 35 to 37 s each on 16 vCPUs (AMD EPYC).", "RPBE single point on a slab in our DFT code, with a search for lower electronic states, 2 runs (64 to 68 atoms): 31 to 32 s each on 16 vCPUs (AMD EPYC).", "rev-vdW-DF2 force constants of an adsorbate by finite differences in our DFT code (68 atoms): 245 s on 16 vCPUs (AMD EPYC)."]}